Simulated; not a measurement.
{"formula": "Ag2HgGeS4", "space_group": "Pc", "property": "lattice thermal conductivity", "of": {"temperature_K": 600}, "method": {"name": "the phonons' Boltzmann equation with three-phonon, four-phonon and isotope scattering, and wave-like tunnelling between branches, on forces from r²SCAN", "program": "The DFT code, phono3py 4.13 and FourPhonon 1.3, with our own scripts for the force constants", "known_error": "In our tests near 300 K, some in PBEsol, crystals that were too anharmonic for this method or had imaginary modes came out at 0.3 to 4 times the measured value."}, "notes": ["The crystal is taken as perfectly ordered, and any mixing of its elements on one kind of site, as in a solid solution, would usually lower the conductivity, and greatly if their masses differ widely.", "An element's sites are numbered in the order in which the structure lists them.", "Wavevectors q are in the reciprocal axes of the conventional cell.", "The values leave out spin–orbit coupling.", "The remaining notes are on the crystal's structure and ground state.", "r²SCAN puts Cu's and Ag's filled d levels too high, so such a compound's gap is typically 0.6 to 1.1 eV too narrow, and can close."], "caution": "Some of these results are doubtful; see the notes after them.", "structure": {"cell": {"a": 6.661, "b": 6.928, "c": 10.405, "beta": 129.46}, "sites": [["Ag", "2a", 0, 0.1512, 0], ["Ag", "2a", 0.2283, 0.317, 0.7537], ["Hg", "2a", 0.7211, 0.3116, 0.2383], ["Ge", "2a", 0.491, 0.1822, 0.4975], ["S", "2a", 0.1596, 0.1835, 0.5001], ["S", "2a", 0.3676, 0.3322, 0.267], ["S", "2a", 0.6081, 0.1179, 0.9922], ["S", "2a", 0.8278, 0.3295, 0.7285]], "relaxed_in": "r²SCAN", "starting_structure": "a calculated one from the Materials Project"}, "values": {"conductivity_W_per_m_K": null}, "ground_state": {"method": "r²SCAN", "program": "dft", "energy_above_hull_meV_per_atom": 0, "magnetic_order": "none"}, "notes_on_the_results": {"notes": ["The conductivity isn't settled, since in displacements as large as thermal motion's at 600 K the cubic forces are 32.7% of the harmonic ones, and we trust force constants of the lattice at rest only up to 30%. The fitted force constants give no imaginary phonon.", "Its phonons' widths are on average 22.0% of their frequencies, counting none as over 100%, where we trust this perturbation theory only up to 8%. Without four-phonon scattering, whose calculated rates are unsure once they are so high, the mean width would be 12.6%. The solution itself came to 0.28 W/(m K), as a mean over directions. That and the figures below may be far off, and count as no values. In our tests, crystals that were too anharmonic mostly came out at 0.4 to 0.9 times their measured conductivities, but CuI at 4 times. The force constants were fitted to the forces in 142 randomly displaced supercells, with Born charges found by perturbation theory with r²SCAN.", "By direction, the solution came to 0.29 W/(m K) along a, 0.27 along b and 0.28 along c.", "The heat capacity is 1.75 MJ/(m³ K). In displacements as large as classical thermal motion's, the cubic forces are 33% of the harmonic ones. The strongest bonds set that figure, which says little of a loosely held atom. Over all the modes, most of which carry little heat, the phonons' widths are on average 22.0% of their frequencies, and would be 12.6% without four-phonon scattering. Four-phonon collisions make 43% of the scattering of those that carry the heat.", "Half of the heat is carried by phonons below 18 cm⁻¹, and nine tenths below 126, in a spectrum that reaches 391 and whose widest gap runs from 278 to 345. Half is carried by free paths of over 3.5 nm, in modes that hold 0.30% of the heat capacity. Half is carried by phonons that are faster than 1.3 km/s, and half by those that live longer than 2.8 ps. These medians follow whichever modes still carry the heat, so more scattering can raise them.", "By frequency, in steps of 25 cm⁻¹ from zero, the shares of the heat are 62, 15, 7, 5, 2, 2, 0, 0, 1 and 1%, with 5% above 250. By branch, counted from the lowest at each wavevector, the first 6 carry 26, 34, 3, 1, 3 and 1%, and the other 42 together 33%.", "These are the 8 modes with the largest shares of the heat on this mesh of 405 wavevectors, each with its number of equivalent wavevectors, its frequency, speed and lifetime, and their joint share: branch 2 at q = (0, 1/9, 0), ×2, 8 cm⁻¹, 1.5 km/s, 23 ps, 5.9%; branch 2 at q = (1/9, 0, −1/5), ×2, 12 cm⁻¹, 1.7 km/s, 10 ps, 4.6%; branch 1 at q = (0, 1/9, 0), ×2, 8 cm⁻¹, 1.5 km/s, 17 ps, 4.3%; branch 2 at q = (1/9, 1/9, −1/5), ×4, 15 cm⁻¹, 1.8 km/s, 5.1 ps, 4.2%; branch 2 at q = (1/9, 0, 0), ×2, 14 cm⁻¹, 1.7 km/s, 6.5 ps, 3.3%; branch 2 at q = (0, 1/9, 1/5), ×4, 15 cm⁻¹, 1.4 km/s, 6.4 ps, 3.1%; branch 2 at q = (0, 0, 1/5), ×2, 13 cm⁻¹, 1.5 km/s, 8.4 ps, 2.9%; branch 1 at q = (1/9, 1/9, 0), ×4, 13 cm⁻¹, 1.3 km/s, 6.3 ps, 2.8%. The modes nearest Γ also stand for the longer waves that the mesh misses, so their shares, and those of the lowest frequencies, depend on the mesh. The four-phonon rates are sampled at random, so the lifetime and share of a mode that is scattered mostly that way can be far off.", "It would be 24% higher without four-phonon scattering, the same with one isotope of each element, and the same by relaxation times. Tunnelling between modes gives 76% of it, or 0.21 W/(m K), which is left out of the shares of the heat above. Our own correction for the longest sound waves, which phono3py's mesh samples poorly, gives 4% of the conductivity. In grains of 100 nm, whose walls scatter every phonon, it is 0.28 W/(m K), or 100% as much. That includes 0.21 W/(m K) of tunnelling, which was calculated again with the walls' scattering added to the modes' widths. Of the heat in those grains, tunnelling aside, half is carried below 19 cm⁻¹ and nine tenths below 129, and the lowest three branches carry 59%. With tunnelling, the conductivity within such a grain is 0.28 W/(m K) along a, 0.27 along b and 0.28 along c. Tunnelling isn't calculated again for the mean values without four-phonon scattering and with one isotope of each element, but is held at 0.21 W/(m K).", "By the fitted force constants, the lowest optical mode at Γ is 23 cm⁻¹, with 48% of its kinetic energy on Ag (40% on Ag1) and 43% on Hg; and the lowest mode of the waves that double the cell, at q = (1/2, 1/2, 0), is 22 cm⁻¹, with 47% of its kinetic energy on Hg and 42% on Ag (26% on Ag1 and 16% on Ag2). Under 40 cm⁻¹ the fit can be off by tens of cm⁻¹, and can hide a weak instability. A mode can be low because its atoms are heavy, so these shares needn't show which atom is held most loosely.", "At 600 K its phonons are strongly damped. Heat then also shifts their frequencies, which is left out, and can change the value by a third or more.", "A separate calculation of its harmonic spectrum, by frozen waves, found no imaginary mode at its own wavevectors."]}, "run_times": {"this_property": ["Drawing of randomly displaced supercells: 3 s on 4 vCPUs (AMD EPYC).", "r²SCAN single point, 76 runs: from 18 s (48 atoms, 2×2×2 k-mesh) to 7.8 min (80 atoms, 2×2×2 k-mesh) on 4 vCPUs, summing to 96 min.", "r²SCAN single point, 69 runs: from 6 s (48 atoms, 6 k-points) to 63 s (80 atoms, 6 k-points) on 16 vCPUs, summing to 20 min.", "r²SCAN single point (80 atoms, 6 k-points): 3 s on one H100 GPU.", "r²SCAN DFPT permittivity and Born charges with their ground state (16 atoms, 72 k-points, 294-point k-mesh for the density and further k-points of its own for the field's response): 6.9 min on 16 vCPUs (AMD EPYC).", "phono3py and FourPhonon, phonon Boltzmann transport with three-phonon scattering and randomly sampled four-phonon processes, after a fit of force constants to given forces (16 atoms, 405 three-phonon q-points): 9.8 min on 16 vCPUs (AMD EPYC).", "Together these used 16 vCPU-hours and 3 s of an H100."]}}